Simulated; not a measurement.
{"formula": "Eu2Si5N8", "space_group": "Pmn2_1", "property": "Bader charges", "method": {"name": "r²SCAN, with Bader's analysis of the density", "program": "our DFT code", "known_error": "In our tests on over 100 crystals, our DFT code's and VASP's mean charges of an element differed by 0.01 e in the median, and by about 0.3 e at most, in perchlorates, where our DFT code's match a calculation with all the electrons."}, "notes": ["Sites are numbered by element in the order of the structure's list, and are given only where an element's atoms differ by 0.05 e or more.", "A Bader charge is not an oxidation state: in a salt it's usually smaller, and in an alloy it also counts how the atoms share the space.", "Our own script averages the atoms' charges, and gives any maximum of the density on a bond between two like atoms of a non-metal or metalloid to those atoms.", "The remaining notes are on the crystal's structure and ground state.", "r²SCAN can make the volume of a compound of divalent Eu 5% too small.", "r²SCAN puts europium's filled 4f states too high, so the real gap may be much wider than r²SCAN's.", "r²SCAN can choose the wrong magnetic order, or give one to a crystal that really has none."], "caution": "The crystal's structure or ground state is in some doubt; see the notes after the results.", "structure": {"cell": {"a": 5.696, "b": 6.81, "c": 9.323}, "sites": [["Eu", "2a", 0, 0.1123, 0], ["Eu", "2a", 0, 0.1235, 0.362], ["Si", "2a", 0, 0.5797, 0.905], ["Si", "2a", 0, 0.5978, 0.463], ["Si", "2a", 0, 0.9451, 0.6879], ["Si", "4b", 0.2482, 0.6664, 0.1826], ["N", "2a", 0, 0.4143, 0.5925], ["N", "2a", 0, 0.5749, 0.0938], ["N", "2a", 0, 0.8105, 0.8443], ["N", "2a", 0, 0.8274, 0.5257], ["N", "4b", 0.2486, 0.0867, 0.6943], ["N", "4b", 0.2496, 0.556, 0.3545]], "relaxed_in": "r²SCAN", "starting_structure": "a measured one from the Crystallography Open Database"}, "values": {"mean_charges_e": {"Eu": 1.49, "Si": 3.19, "N": -2.37}, "charges_of_unlike_sites_e": {"N1": -2.42, "N2": -2.42, "N3": -2.32, "N4": -2.32, "N5": -2.3, "N6": -2.41}, "mean_basin_volumes_Å3": {"Eu": 19.1, "Si": 3.2, "N": 15.9}}, "ground_state": {"method": "r²SCAN", "program": "our DFT code", "energy_above_hull_meV_per_atom": 0, "magnetic_order": "ferromagnetic", "kind_of_order_is_decided_in_this_method": false}, "notes_on_the_results": {"notes": ["The remaining notes are on the crystal's structure and ground state.", "The magnetic order is undecided, since the lowest states are too close to rank with confidence."]}, "run_times": {"this_property": ["Our DFT code, r²SCAN single point with Bader charges (30 atoms, 120 k-points, spin-polarised): 97 s on 16 vCPUs (AMD EPYC)."]}}